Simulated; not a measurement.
{"formula": "Al2Te3", "space_group": "R3", "property": "orbital make-up of the electronic states", "method": {"name": "r²SCAN+rVV10, with Löwdin's projections of the states", "program": "our DFT code", "known_error": "In our tests on 61 crystals, our DFT code and VASP agreed within 0.05 eV on a centre and 1 point on a share nine times in ten, but another choice of orbitals often changes a share by 10 to 60% of itself, and typically moves a centre by 0.1 eV, or by 0.3 for an early metal's d and 0.7 for a metal's p."}, "notes": ["Our DFT code projects the states on free atoms' orbitals, made orthogonal by Löwdin's method, and our own script averages over energy, so counts and shares are approximate.", "A shell's centre is the mean energy of the middle 80% of its filled states, over all its element's atoms, and its marks are the means around their 10% and 90% points. Its count includes its share of the bonds, so a formally empty shell has one too.", "Energies are from the valence-band top, and states are counted down to −17 eV. A shell may have gaps between its marks, so its centre is a mean and needn't be a level. Weight in a distant band can pull a mark far out, and the centre too.", "The shares of the highest filled and the lowest empty state are means over any states that are degenerate with them. Those within 0.3 eV can differ, since a flatter band nearby can outweigh that state.", "The rest of the states lies in shells that aren't named, such as most elements' outer s, or in no orbital, as between the atoms.", "These states are calculated without spin–orbit coupling, which would split Te 5p.", "The remaining notes are on the crystal's structure and ground state.", "Without spin–orbit coupling, a narrow gap in r²SCAN+rVV10 of a compound of Sb, Te, Hg or Tl can be too wide as well as too narrow.", "With spin–orbit coupling a gap in r²SCAN+rVV10 is usually too narrow, so it needn't be nearer the real one than the gap without."], "caution": "The crystal's structure or ground state is in some doubt; see the notes after the results.", "values": {"filled_shells": {"Al 3p": {"electrons_per_atom": 1.8, "centre_eV": null, "lower_mark_eV": null, "upper_mark_eV": -1.9}, "Te 5s": {"electrons_per_atom": 1.7, "centre_eV": -11.25, "lower_mark_eV": -12.5, "upper_mark_eV": -6.5}, "Te 5p": {"electrons_per_atom": 4.4, "centre_eV": -2.82, "lower_mark_eV": -5.6, "upper_mark_eV": -0.7}}, "shares_within_0.3_eV_of_the_valence_band_top_percent": {"Te 5p": 93, "Al 3p": 5, "the rest": 2}, "shares_within_0.3_eV_of_the_conduction_band_bottom_percent": {"Al 3p": 32, "Te 5p": 21, "Te 5s": 9, "the rest": 38}, "shares_of_the_highest_filled_state_percent": {"Te 5p": 92, "Al 3p": 4, "Te 5s": 1, "the rest": 3}, "shares_of_the_lowest_empty_state_percent": {"Al 3p": 33, "Te 5p": 19, "Te 5s": 9, "the rest": 38}}, "structure": {"cell": {"a": 7.24, "c": 20.898}, "sites": [["Al", "3a", 0, 0, 0], ["Al", "9b", -0.0093, 0.3227, 0.4692], ["Te", "3a", 0, 0, 0.1942], ["Te", "3a", 0, 0, 0.5295], ["Te", "3a", 0, 0, 0.8596], ["Te", "9b", 0.0206, 0.3362, 0.3492]], "relaxed_in": "r²SCAN+rVV10", "starting_structure": "a calculated one from the Materials Project"}, "ground_state": {"method": "r²SCAN+rVV10", "program": "our DFT code", "energy_above_hull_meV_per_atom": 60, "magnetic_order": "none"}, "notes_on_the_results": {"notes": ["Part of Al 3p lies far down, among the s bands, which pull its lower mark down to −11.8 eV, and can pull its centre too, which comes out at −5.17 eV, so neither is given as a value.", "The remaining notes are on the crystal's structure and ground state.", "The crystal's relaxation moved far from the starting structure.", "The crystal's strongest bonds, judged by their lengths, formed layers before its relaxation, and now form a three-dimensional network.", "The crystal lies 60 meV per atom above another structure of this formula, one from the Materials Project in space group P2_1/c."]}, "run_times": {"this_property": ["Our DFT code, r²SCAN+rVV10 single point with density of states (10 atoms, 4×4×4 k-mesh, 9×9×9 k-mesh for the density of states): 1.8 min on 16 vCPUs (Intel Xeon)."]}}